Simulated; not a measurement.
{"formula": "Tl4La3YS8", "space_group": "R-3m", "property": "Bader charges", "method": {"name": "r²SCAN+rVV10, with Bader's analysis of the density", "program": "our DFT code", "known_error": "In our tests on over 100 crystals, our DFT code's and VASP's mean charges of an element differed by 0.01 e in the median, and by about 0.3 e at most, in perchlorates, where our DFT code's match a calculation with all the electrons."}, "notes": ["A Bader charge is not an oxidation state: in a salt it's usually smaller, and in an alloy it also counts how the atoms share the space.", "Our own script averages the atoms' charges, and gives any maximum of the density on a bond between two like atoms of a non-metal or metalloid to those atoms.", "The values leave out spin–orbit coupling.", "The remaining notes are on the crystal's structure and ground state.", "The gap in r²SCAN+rVV10 is typically 20 to 30% too narrow, by our tests."], "values": {"mean_charges_e": {"Tl": 0.6, "La": 1.9, "Y": 2.03, "S": -1.27}, "mean_basin_volumes_Å3": {"Tl": 31.0, "La": 21.1, "Y": 15.0, "S": 30.9}}, "structure": {"cell": {"a": 8.378, "c": 22.166}, "sites": [["Tl", "3a", 0, 0, 0], ["Tl", "9e", 0.5, 0, 0], ["La", "9d", 0.5, 0, 0.5], ["Y", "3b", 0, 0, 0.5], ["S", "6c", 0, 0, 0.2366], ["S", "18h", 0.1608, 0.8392, 0.5683]], "relaxed_in": "r²SCAN+rVV10", "starting_structure": "a calculated one from the Alexandria database"}, "ground_state": {"method": "r²SCAN+rVV10", "program": "our DFT code", "energy_above_hull_meV_per_atom": 17, "magnetic_order": "none"}, "run_times": {"this_property": ["Our DFT code, r²SCAN+rVV10 single point with Bader charges (16 atoms, 108 k-points): 41 s on 4 vCPUs (Intel Xeon)."]}}